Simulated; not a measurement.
{"formula": "Be2C", "space_group": "Fm-3m", "property": "the cohesive energy", "method": {"name": "diffusion Monte Carlo on cohesion, starting from the crystal as relaxed in r²SCAN", "program": "QMCPACK 4.4.0; Quantum ESPRESSO 7.5", "as_run": ["QMCPACK calculated the energy by diffusion Monte Carlo, with the nodes of LDA's orbitals, for the structure that r²SCAN relaxed, and moved no atom."], "by_quantity": ["cohesive energy: diffusion Monte Carlo"], "in_general": "Fixed-node diffusion Monte Carlo on LDA's orbitals with ccECP pseudopotentials, extrapolated from two supercells and two time steps, without vibrations or spin–orbit coupling. In our tests this set-up missed twelve simple crystals' measurements without zero-point energy (Goldzak et al., 2022) by 0.05 eV per atom on average and 0.12 at most. r²SCAN's average was 0.06. This set-up missed some compounds of Ti or later groups' metals by up to 0.8. Quantum ESPRESSO gives the crystal's orbitals and size corrections, and QMCPACK its energy. The free atoms are QMCPACK's on PySCF's orbitals, or PySCF's alone for H, Li, Be, Na and Mg. Our own scripts extrapolate the energies.", "caveats": ["The error is that of the walks' statistics and of the extrapolation from two supercells to an endless crystal, with an allowance for the fixed nodes and the pseudopotentials. That allowance, 0.06 eV per atom, mostly cancels between two forms of one formula. But a run scatters by about 0.02, or about its statistical error where that is larger, and such scatter doesn't cancel."]}, "notes": ["QMCPACK calculated the energy by diffusion Monte Carlo, with the nodes of LDA's orbitals, for the structure that r²SCAN relaxed, and moved no atom.", "The error is that of the walks' statistics and of the extrapolation from two supercells to an endless crystal, with an allowance for the fixed nodes and the pseudopotentials. That allowance, 0.06 eV per atom, mostly cancels between two forms of one formula. But a run scatters by about 0.02, or about its statistical error where that is larger, and such scatter doesn't cancel. The statistical error is a chosen aim, which longer walks would lower."], "caution": "Some of these results are doubtful; see the notes after them.", "structure": {"cell": {"a": 4.321}, "sites": [["Be", "8c", 0.25, 0.25, 0.25], ["C", "4a", 0, 0, 0]], "relaxed_in": "r²SCAN", "starting_structure": "a measured one from the Crystallography Open Database"}, "values": {"cohesive_energy_by_diffusion_Monte_Carlo_in_eV_per_atom": 5.06, "correction_by_diffusion_Monte_Carlo_to_the_cohesive_energy_in_eV_per_atom": -0.3}, "notes_on_the_results": {"notes": ["Cohesive energy by diffusion Monte Carlo: 5.06 ± 0.07 eV per atom, from free atoms with the same pseudopotentials, without zero-point motion.", "r²SCAN itself gives 5.36 eV per atom, so the correction by diffusion Monte Carlo is −0.30 ± 0.07.", "The walks were in supercells of 24 and 90 atoms at a time step of 0.025 Ha⁻¹, and in the smaller at 0.05 too. Their cohesive energies were first corrected in LDA, by +0.020 and −0.019 eV per atom for their k-points, and by −0.325 and −0.087 for their size, after Kwee, Zhang and Krakauer (2008). The extrapolation to an endless crystal then changes the larger's by −0.001, and that to no time step by −0.007. The walks' statistics alone give an error of 0.011. In our tests this set-up bound three of four binary compounds of Be too weakly, by about 0.1 eV per atom, so the cohesive energy of Be₂C may be too low by about that much."], "on_the_method": {"caveats": ["The walks' statistics alone give an error of 0.011. In our tests this set-up bound three of four binary compounds of Be too weakly, by about 0.1 eV per atom, so the cohesive energy of Be₂C may be too low by about that much."], "uncertainty_of_the_calculation": {"cohesive energy": "0.07 eV per atom"}}}, "run_times": {"this_calculation": ["Quantum ESPRESSO, LDA ground states without and with the KZK finite-size correction (3 atoms, 640 k-points, 240 Ry cutoff): 25 s on 16 vCPUs (AMD EPYC)."]}}